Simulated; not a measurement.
{"formula": "C4H7N3O2", "space_group": "P2_1/c", "property": "spin–orbit splittings at the band edges", "method": {"name": "r²SCAN with spin–orbit coupling", "program": "dft", "known_error": "In our tests on 11 semiconductors with no atom heavier than tellurium, r²SCAN's split-off energies were typically 5% under the measured ones (in Carrier and Wei, arXiv:cond-mat/0403409), while its gaps are usually too narrow, and its spin splittings have had only one test against measurement (Sakano et al., arXiv:1205.3005)."}, "notes": ["The bands, and so the gap, were made self-consistent with spin–orbit coupling, with no atom moved.", "The crystal has an inversion, which with time reversal keeps every level twofold, so no band's spins are split.", "Coordinates of k are in the reciprocal axes of the conventional cell.", "The remaining notes are on the crystal's structure and ground state.", "In a crystal of molecules, the gap in r²SCAN+rVV10 was typically 35 to 45% narrower than by G₀W₀ in our tests."], "values": {"r²SCAN_gap_without_the_coupling_eV": 3.92, "r²SCAN_gap_with_the_coupling_eV": 3.92, "valence_top_at": "zone-boundary point k = (0.5, 0, 0)", "conduction_bottom_at": "near k = (0, 0.08, 0)", "valence_spin_splitting_meV": 0, "valence_spin_splitting_coefficient_α_eV_Å": 0, "conduction_spin_splitting_meV": 0, "conduction_spin_splitting_coefficient_α_eV_Å": 0}, "structure": {"cell": {"a": 7.592, "b": 9.762, "c": 7.33, "beta": 102.23}, "sites": [["C", "4e", 0.0024, 0.1223, 0.24], ["C", "4e", 0.2389, 0.2408, 0.1568], ["C", "4e", 0.2453, -0.002, 0.1624], ["C", "4e", 0.3257, 0.1158, 0.1273], ["H", "4e", 0.0264, 0.5904, 0.7464], ["H", "4e", 0.2547, 0.0507, 0.6593], ["H", "4e", 0.2704, 0.6757, 0.0512], ["H", "4e", 0.2832, 0.7354, 0.3797], ["H", "4e", 0.3004, 0.6021, 0.6446], ["H", "4e", 0.4328, 0.1397, 0.5881], ["H", "4e", 0.4503, 0.1163, 0.0787], ["O", "4e", 0.1504, 0.6173, 0.2176], ["O", "4e", 0.3559, 0.7097, 0.9797], ["N", "4e", 0.079, 0.2416, 0.2094], ["N", "4e", 0.0877, 0.0007, 0.2207], ["N", "4e", 0.314, 0.1397, 0.6316]], "relaxed_in": "r²SCAN+rVV10", "starting_structure": "a measured one from the Crystallography Open Database"}, "ground_state": {"method": "r²SCAN+rVV10", "program": "dft", "energy_above_hull_meV_per_atom": 94, "magnetic_order": "none"}, "notes_on_the_results": {"notes": ["Without the coupling, the conduction edge at Γ has three levels within 159 meV. With it, the second pair of levels there lies 143 meV higher than the first, and the third 159 meV higher. The closest fit to one threefold level has a split-off energy of under 1 meV. That doesn't count as a value, since unrelated levels can fit so small an energy by chance.", "Without the coupling, the valence edge isn't a threefold level that lies clear of the other bands, so it gets no split-off energy.", "The remaining notes are on the crystal's structure and ground state.", "Its volume ends 5% smaller than in the measured structure from which it began. The calculation leaves out thermal and zero-point expansion."]}, "run_times": {"this_property": ["r²SCAN single point, 2 runs (64 atoms): 5 s (20 k-points) and 10 s (72 k-points) on 16 vCPUs (AMD EPYC).", "r²SCAN single point with band energies, 3 runs (64 atoms, 20 k-points): from 13 s (bands at 19 k-points) to 19 s (bands at 29 k-points) on 16 vCPUs, summing to 47 s.", "r²SCAN+SOC single point with band energies (64 atoms, 20 k-points, with a search for the band edges over many further k-points): 25 s on 16 vCPUs (AMD EPYC).", "Together these used 23 vCPU-minutes."]}}